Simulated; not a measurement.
{"formula": "Ba3AgSbO6", "space_group": "R-3c", "property": "shifts of the vibrations at Γ with pressure", "method": {"name": "harmonic modes at Γ, from force constants by perturbation theory in r²SCAN, in cells with 2% less and more volume, with the shape and atoms relaxed", "program": "The DFT code, with our own scripts for the modes and their slopes", "known_error": "In our tests on 14 insulators without moments, half of 62 measured slopes, all under 10 cm⁻¹ per GPa, were met within 0.4, and nine in ten within 1.1."}, "notes": ["A Grüneisen parameter is −d ln ν/d ln V, and a slope is that times the frequency over the bulk modulus, both at zero pressure and 0 K.", "Under 50 cm⁻¹ neither a Grüneisen parameter nor a slope counts as a value, since a small error in the forces can change them much.", "In our tests, two codes' Grüneisen parameters differed by up to 0.15 for lines above 170 cm⁻¹, and mostly by up to 0.4 for those from 90 to 150, and none under 90 was compared. For a line near 90 cm⁻¹ that pressure softens fast, they were −5.9 and −4.4.", "Polar modes are taken at their transverse frequencies.", "The values leave out spin–orbit coupling.", "The remaining notes are on the crystal's structure and ground state.", "r²SCAN puts Cu's and Ag's filled d levels too high, so such a compound's gap is typically 0.8 to 1.5 eV too narrow, and can close."], "values": {"highest_mode_slope_cm-1_per_GPa": 5.6, "highest_mode_gruneisen_parameter": 0.88, "least_gruneisen_parameter_of_modes_from_50_cm-1": 0.56, "modes": [{"frequency_cm-1": 48, "symmetry": "Eg", "allowed_in": "Raman", "gruneisen_parameter": null, "slope_cm-1_per_GPa": null, "kinetic_energy_and_motion": "Ag 93%"}, {"frequency_cm-1": 53, "symmetry": "Eu", "allowed_in": "infrared", "gruneisen_parameter": 3.4, "slope_cm-1_per_GPa": 1.9, "kinetic_energy_and_motion": "Ag 77%"}, {"frequency_cm-1": 77, "symmetry": "Eu", "allowed_in": "infrared", "gruneisen_parameter": 2.5, "slope_cm-1_per_GPa": 2.1, "kinetic_energy_and_motion": "Ba 92%"}, {"frequency_cm-1": 81, "symmetry": "A2u", "allowed_in": "infrared", "gruneisen_parameter": 2.3, "slope_cm-1_per_GPa": 2.0, "kinetic_energy_and_motion": "Ba 72%"}, {"frequency_cm-1": 84, "symmetry": "A1g", "allowed_in": "Raman", "gruneisen_parameter": 2.9, "slope_cm-1_per_GPa": 2.6, "kinetic_energy_and_motion": "Ba 100%"}, {"frequency_cm-1": 88, "symmetry": "A2g", "allowed_in": "neither Raman nor infrared", "gruneisen_parameter": 1.9, "slope_cm-1_per_GPa": 1.8, "kinetic_energy_and_motion": "Ba 97%"}, {"frequency_cm-1": 94, "symmetry": "Eg", "allowed_in": "Raman", "gruneisen_parameter": 2.2, "slope_cm-1_per_GPa": 2.2, "kinetic_energy_and_motion": "Ba 96%"}, {"frequency_cm-1": 107, "symmetry": "A1u", "allowed_in": "neither Raman nor infrared", "gruneisen_parameter": 1.3, "slope_cm-1_per_GPa": 1.5, "kinetic_energy_and_motion": "Ba 85%"}, {"frequency_cm-1": 109, "symmetry": "A2u", "allowed_in": "infrared", "gruneisen_parameter": 2.7, "slope_cm-1_per_GPa": 3.2, "kinetic_energy_and_motion": "Ba 64%, Ag 31%"}, {"frequency_cm-1": 112, "symmetry": "Eu", "allowed_in": "infrared", "gruneisen_parameter": 1.2, "slope_cm-1_per_GPa": 1.5, "kinetic_energy_and_motion": "Ba 70%, Sb 22%"}, {"frequency_cm-1": 117, "symmetry": "Eg", "allowed_in": "Raman", "gruneisen_parameter": 1.8, "slope_cm-1_per_GPa": 2.2, "kinetic_energy_and_motion": "Ba 97%"}, {"frequency_cm-1": 127, "symmetry": "A2g", "allowed_in": "neither Raman nor infrared", "gruneisen_parameter": 1.8, "slope_cm-1_per_GPa": 2.4, "kinetic_energy_and_motion": "Ba 53%, Ag 46%"}, {"frequency_cm-1": 130, "symmetry": "Eg", "allowed_in": "Raman", "gruneisen_parameter": 2.4, "slope_cm-1_per_GPa": 3.2, "kinetic_energy_and_motion": "Ba 92%"}, {"frequency_cm-1": 150, "symmetry": "Eu", "allowed_in": "infrared", "gruneisen_parameter": 2.1, "slope_cm-1_per_GPa": 3.4, "kinetic_energy_and_motion": "Sb 53%, O 30%, Ba 17%; shifts SbO₆ groups"}, {"frequency_cm-1": 151, "symmetry": "A2g", "allowed_in": "neither Raman nor infrared", "gruneisen_parameter": 2.4, "slope_cm-1_per_GPa": 3.8, "kinetic_energy_and_motion": "O 82%; turns SbO₆ groups"}, {"frequency_cm-1": 156, "symmetry": "A2g", "allowed_in": "neither Raman nor infrared", "gruneisen_parameter": 2.2, "slope_cm-1_per_GPa": 3.6, "kinetic_energy_and_motion": "Ba 46%, Ag 38%, O 17%"}, {"frequency_cm-1": 161, "symmetry": "Eu", "allowed_in": "infrared", "gruneisen_parameter": 2.9, "slope_cm-1_per_GPa": 4.8, "kinetic_energy_and_motion": "Ba 51%, O 27%, Sb 22%"}, {"frequency_cm-1": 163, "symmetry": "Eg", "allowed_in": "Raman", "gruneisen_parameter": 3.4, "slope_cm-1_per_GPa": 5.8, "kinetic_energy_and_motion": "O 97%; turns SbO₆ groups"}, {"frequency_cm-1": 168, "symmetry": "A1u", "allowed_in": "neither Raman nor infrared", "gruneisen_parameter": 2.1, "slope_cm-1_per_GPa": 3.7, "kinetic_energy_and_motion": "Sb 61%, O 25%; shifts SbO₆ groups"}, {"frequency_cm-1": 187, "symmetry": "A2u", "allowed_in": "infrared", "gruneisen_parameter": 2.44, "slope_cm-1_per_GPa": 4.8, "kinetic_energy_and_motion": "Ag 42%, Sb 28%, O 23%; stretches Ag–Sb"}, {"frequency_cm-1": 188, "symmetry": "Eg", "allowed_in": "Raman", "gruneisen_parameter": 2.73, "slope_cm-1_per_GPa": 5.4, "kinetic_energy_and_motion": "O 93%; turns SbO₆ groups"}, {"frequency_cm-1": 190, "symmetry": "A1g", "allowed_in": "Raman", "gruneisen_parameter": 2.22, "slope_cm-1_per_GPa": 4.4, "kinetic_energy_and_motion": "O 100%; turns SbO₆ groups"}, {"frequency_cm-1": 238, "symmetry": "A2u", "allowed_in": "infrared", "gruneisen_parameter": 1.22, "slope_cm-1_per_GPa": 3.1, "kinetic_energy_and_motion": "O 99%; bends SbO₆ groups"}, {"frequency_cm-1": 252, "symmetry": "Eu", "allowed_in": "infrared", "gruneisen_parameter": 1.53, "slope_cm-1_per_GPa": 4.1, "kinetic_energy_and_motion": "O 100%; bends SbO₆ groups"}, {"frequency_cm-1": 275, "symmetry": "A1u", "allowed_in": "neither Raman nor infrared", "gruneisen_parameter": 1.03, "slope_cm-1_per_GPa": 3.0, "kinetic_energy_and_motion": "O 100%; bends SbO₆ groups"}, {"frequency_cm-1": 286, "symmetry": "Eu", "allowed_in": "infrared", "gruneisen_parameter": 1.28, "slope_cm-1_per_GPa": 3.9, "kinetic_energy_and_motion": "O 97%; bends SbO₆ groups"}, {"frequency_cm-1": 329, "symmetry": "A2u", "allowed_in": "infrared", "gruneisen_parameter": 0.71, "slope_cm-1_per_GPa": 2.5, "kinetic_energy_and_motion": "O 68%, Sb 31%; bends SbO₆ groups"}, {"frequency_cm-1": 336, "symmetry": "Eu", "allowed_in": "infrared", "gruneisen_parameter": 0.56, "slope_cm-1_per_GPa": 2.0, "kinetic_energy_and_motion": "O 65%, Sb 34%; bends SbO₆ groups"}, {"frequency_cm-1": 354, "symmetry": "Eg", "allowed_in": "Raman", "gruneisen_parameter": 0.8, "slope_cm-1_per_GPa": 3.0, "kinetic_energy_and_motion": "O 100%; bends SbO₆ groups"}, {"frequency_cm-1": 361, "symmetry": "A2g", "allowed_in": "neither Raman nor infrared", "gruneisen_parameter": 0.92, "slope_cm-1_per_GPa": 3.5, "kinetic_energy_and_motion": "O 99%; bends SbO₆ groups"}, {"frequency_cm-1": 374, "symmetry": "Eg", "allowed_in": "Raman", "gruneisen_parameter": 0.85, "slope_cm-1_per_GPa": 3.4, "kinetic_energy_and_motion": "O 100%; bends SbO₆ groups"}, {"frequency_cm-1": 387, "symmetry": "Eu", "allowed_in": "infrared", "gruneisen_parameter": 0.65, "slope_cm-1_per_GPa": 2.6, "kinetic_energy_and_motion": "O 76%, Sb 23%; bends SbO₆ groups"}, {"frequency_cm-1": 411, "symmetry": "A1u", "allowed_in": "neither Raman nor infrared", "gruneisen_parameter": 0.78, "slope_cm-1_per_GPa": 3.4, "kinetic_energy_and_motion": "O 81%, Sb 18%; bends SbO₆ groups"}, {"frequency_cm-1": 417, "symmetry": "A1g", "allowed_in": "Raman", "gruneisen_parameter": 0.93, "slope_cm-1_per_GPa": 4.1, "kinetic_energy_and_motion": "O 100%; bends SbO₆ groups"}, {"frequency_cm-1": 468, "symmetry": "Eg", "allowed_in": "Raman", "gruneisen_parameter": 1.22, "slope_cm-1_per_GPa": 6.0, "kinetic_energy_and_motion": "O 100%; stretches Sb–O antisymmetrically"}, {"frequency_cm-1": 497, "symmetry": "Eg", "allowed_in": "Raman", "gruneisen_parameter": 1.05, "slope_cm-1_per_GPa": 5.5, "kinetic_energy_and_motion": "O 100%; stretches Sb–O antisymmetrically"}, {"frequency_cm-1": 509, "symmetry": "Eu", "allowed_in": "infrared", "gruneisen_parameter": 1.15, "slope_cm-1_per_GPa": 6.2, "kinetic_energy_and_motion": "O 92%; stretches Sb–O antisymmetrically"}, {"frequency_cm-1": 516, "symmetry": "A2u", "allowed_in": "infrared", "gruneisen_parameter": 1.19, "slope_cm-1_per_GPa": 6.5, "kinetic_energy_and_motion": "O 92%; stretches Sb–O antisymmetrically"}, {"frequency_cm-1": 533, "symmetry": "Eu", "allowed_in": "infrared", "gruneisen_parameter": 1.13, "slope_cm-1_per_GPa": 6.4, "kinetic_energy_and_motion": "O 90%; stretches Sb–O antisymmetrically"}, {"frequency_cm-1": 540, "symmetry": "A1u", "allowed_in": "neither Raman nor infrared", "gruneisen_parameter": 1.14, "slope_cm-1_per_GPa": 6.5, "kinetic_energy_and_motion": "O 92%; stretches Sb–O antisymmetrically"}, {"frequency_cm-1": 602, "symmetry": "A2g", "allowed_in": "neither Raman nor infrared", "gruneisen_parameter": 0.86, "slope_cm-1_per_GPa": 5.5, "kinetic_energy_and_motion": "O 100%; stretches Sb–O symmetrically"}, {"frequency_cm-1": 605, "symmetry": "A1g", "allowed_in": "Raman", "gruneisen_parameter": 0.88, "slope_cm-1_per_GPa": 5.6, "kinetic_energy_and_motion": "O 100%; stretches Sb–O symmetrically"}], "bulk_modulus_GPa": 95, "percent_change_of_axes_for_1_percent_of_volume": {"a": 0.35, "c": 0.3}}, "structure": {"cell": {"a": 10.209, "c": 12.312}, "sites": [["Ag", "6a", 0, 0, 0.25], ["Ba", "18e", 0.3474, 0, 0.25], ["Sb", "6b", 0, 0, 0], ["O", "36f", 0.0161, 0.1686, 0.4051]], "relaxed_in": "r²SCAN", "starting_structure": "a guess, made by putting other elements into another crystal's structure, and relaxing or resizing it with learned potentials"}, "ground_state": {"method": "r²SCAN", "program": "dft", "energy_above_hull_meV_per_atom": 0, "magnetic_order": "none"}, "notes_on_the_results": {"notes": ["A separate calculation of its harmonic spectrum, by frozen waves, found no imaginary mode at its own wavevectors."]}, "run_times": {"this_property": ["r²SCAN relaxation in a fixed cell, 5 runs (22 atoms, 108 k-points): from 9 s (1 step) to 16 s (4 steps) on 16 vCPUs (AMD EPYC), summing to 62 s.", "r²SCAN DFPT Γ-point phonons with their ground state, 3 runs (22 atoms, 54 k-points): 53 s to 1.7 min each on 16 vCPUs (Intel Xeon), summing to 3.6 min.", "Together these used 75 vCPU-minutes."]}}